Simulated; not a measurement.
{"formula": "Mg2Ga", "space_group": "P-62c", "property": "Seebeck coefficient against doping and temperature", "of": {"carriers": "electrons"}, "method": {"name": "Boltzmann equation at a constant relaxation time, on r²SCAN's bands with spin–orbit coupling", "program": "The DFT code and BoltzTraP2 26.3.1", "known_error": "In our tests on six undoped semimetals at 300 K, it had the wrong sign in four, and missed the measured coefficients by 9 to 177 μV/K. In later tests with the DFT code on ScAs and WSi₂, whose bands overlap by over 1 eV, it had the right signs, and missed their small coefficients by up to 7 μV/K. Our only test on a doped crystal whose bands overlap by over 0.1 eV in r²SCAN was Cu₃SbSe₄, which is really a semiconductor, and there it missed measured coefficients by up to 340 μV/K."}, "notes": ["Each mass is that of one parabolic band with as many electrons and the same conductivity or Seebeck coefficient. Those are of the electrons alone, and count the undoped crystal's own among them.", "The values without an axis are for grains of all orientations side by side.", "While one sign of carrier conducts, the coefficient depends on how the relaxation time changes with energy, and not on its length. The second set of values has scattering in proportion to the density of states, which in doped crystals missed measurements by more, nearly always falling short, and sometimes had the wrong sign. Among undoped semimetals it had the measured sign in CoSi, NbP, NbAs, TaAs and ScAs, but on r²SCAN's bands not in Fe₂VAl.", "Doping only moves the Fermi level in the static crystal's bands, which is crude at 10²¹ per cm³. Phonon drag and polarons are left out, and whether the crystal can be so doped or so heated isn't calculated."], "caution": "Some of these results are doubtful; see the notes after them.", "values": {"seebeck_coefficient_microvolt_per_K": null}, "structure": {"cell": {"a": 7.718, "c": 6.869}, "sites": [["Mg", "6g", 0.2777, 0, 0], ["Mg", "6h", 0.0219, 0.6269, 0.25], ["Ga", "2b", 0, 0, 0.25], ["Ga", "4f", "1/3", "2/3", 0.5347]], "relaxed_in": "r²SCAN", "starting_structure": "a measured one from the Crystallography Open Database"}, "ground_state": {"method": "r²SCAN", "program": "dft", "energy_above_hull_meV_per_atom": 0, "magnetic_order": "none"}, "notes_on_the_results": {"notes": ["The interpolation misses further points by about 28 meV, which is more than our check allows. So the figures are only a guide, and aren't counted as this crystal's values.", "The undoped crystal's own electrons and holes change the coefficient by 10 μV/K or more up to 10²¹ per cm³ at 300 K, up to 10²¹ at 600 K and up to 10²¹ at 900 K, and the second set's often at heavier doping and lower temperature too. Those values hang on the overlap, and on giving electrons and holes the same relaxation time. r²SCAN can close a real gap.", "The bands have an overlap of 0.97 eV, against an overlap of 0.94 eV without spin–orbit coupling. A narrow gap or an overlap can change much with the method, and these results with it.", "Within 0.3 eV of their bottom, the conduction bands have minima at a point near k = (0.45, 0, 0.5) (6 valleys). Here k is in the reciprocal axes of the conventional cell. Valleys with a barrier of under 15 meV between them count as one.", "BoltzTraP2 interpolated the bands from 595 k-points that symmetry leaves distinct, and misses further points in and around the overlap by about 28 meV.", "If the real crystal has a gap, even HSE06 may leave it too narrow or closed, since the structure was relaxed without one, which can move the bonds that set it.", "The undoped values hang on the overlap, and the coefficient above all on the assumption that electrons and holes have the same relaxation time.", "The highest power factor is sought among the dopings of 10¹⁷ to 10²¹ per cm³ that give the coefficient the carriers' own sign, and leave the Fermi level within 0.5 eV of the overlap. At 300, 600 and 900 K it is still rising at one of those limits. At 300, 600 and 900 K its coefficient is under 100 μV/K in size, so the carriers' own conduction of heat would leave a poor thermoelectric."]}, "run_times": {"this_property": ["r²SCAN+SOC single point with band energies, 6 runs (18 atoms, 162 k-points): from 33 s (bands at 20 k-points) to 1.9 min (bands at 126 k-points) on 16 vCPUs (AMD EPYC), summing to 9.1 min.", "BoltzTraP2, band interpolation and Boltzmann transport (18 atoms, 36 bands, 595 irreducible k-points): 29 s on 4 vCPUs (AMD EPYC).", "BoltzTraP2, band interpolation and search for valleys (18 atoms, 36 bands, 595 irreducible k-points): 20 s on 4 vCPUs (AMD EPYC).", "Together these used 2.5 vCPU-hours."]}}